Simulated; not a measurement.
{"stack_from_the_bottom_up": "Cu(111) | Al4Ca(100)", "subject": "The electrical resistance and the adhesion of a clean, sharp join of two conductors, as at the floor of a via in a chip's wiring.", "series": ["Sharp joins with Cu(111) (what changes is the other conductor, and with it the match of the lattices)", "Sharp joins with Al4Ca(100) (what changes is the other conductor, and with it the match of the lattices)"], "method": {"structure": "Plane-wave PAW r²SCAN in our DFT code, at 0 K, with a smooth cutoff centred on 450 eV and no spin–orbit coupling. The slab has 205 atoms and 145 Å², with vacuum beyond it and a dipole correction. Its crystals share one plane lattice, at which each bulk was relaxed along the normal. Each lead's outer planes keep that bulk's spacing, and the upper ones move as one block. The rest was relaxed with 6 k-points in the plane and 0.2 eV of Gaussian smearing, without spin.", "search": "The learned potentials PET-MAD-XS and PET-MAD proposed forms, in 360 relaxations and short anneals. Those varied each crystal's translation and twin, and the number of each lead's atoms at its face (by whole formula units), which come from or go to its bulk. 2 of 2 independent searches ended within 0.01 J/m² of PET-MAD's lowest. r²SCAN relaxed 8 forms, and the lowest that kept both leads' crystals whole is given. The faces, their terminations and orientation, and the repeat were chosen, and not searched. The interfaces were kept sharp, so mixing and reaction weren't tried.", "resistance": "Landauer transmission at zero bias between two semi-infinite perfect crystals, from plane-wave PAW DFT in our DFT code, in r²SCAN, PBEsol and LAK (the meta-GGA of Lebeda, Aschebrock and Kümmel), all on one structure. The junction's potential comes from a slab of 410 atoms, with about 15 Å or more of each crystal, k-points that span 38 Å or more, a Gaussian smearing of 0.1 eV and no search for lower electronic states. Each crystal's potential comes from a bulk run of its own. The plane waves fade out smoothly around 450 eV in r²SCAN, 360 eV in PBEsol and 570 eV in LAK. The conductance per area, G, is averaged over the electrons' energies at 300 K, with the atoms at rest, and is summed over 42 inequivalent k-points in r²SCAN, on a fixed mesh of 10×8. With G₁ and G₂ the perfect crystals' ballistic conductances, the specific resistance is 1/G − (1/G₁ + 1/G₂)/2, a formula that takes the arriving electrons' directions to be randomised. 1 fΩ m² is 10⁻¹⁵ Ω m².", "adhesion": "The work of adhesion parts two materials. A bare lead is left with a perfect, pure face, for which any atoms come from or go to its bulk. Each half keeps the stack's plane lattice, and was shaken and relaxed by r²SCAN, with no search for reconstructions. The energies are single points with 12 k-points and 0.15 eV of smearing, extrapolated to none, each with a search for lower electronic states, which tries other magnetic orders in r²SCAN only. PBEsol and RPBE use r²SCAN's structures, scaled evenly to their own mean volume of the two leads."}, "checks_and_errors": {"resistance": "This method missed its lab check. On sharp joins of 27 pairs of elemental metals, the main method differed from the resistances measured in cold, mostly sputtered multilayers by a factor of 1.8 on average, with 16 too high, and several off by over threefold. A magnet counted by a quarter of the sum of its two spins' resistances. Without the 4 pairs that mix most in those samples the mean factor was 1.6. Where two pairs' measurements differ by over 75%, it ordered them rightly 83% of the time. Through a layer of h-BN it was many orders of magnitude under the one measurement, whose transferred sheet may not have been in clean contact. We found no usable measurement for a conducting liner, a residue or a compound's join. As a second code, SIESTA with TBtrans repeated 88 of our smaller junctions in PBEsol, on the same structures and by the same formula. Of those, 53 had a liner or residue, and 81 were drawn at random. It gave no result on 2 more. It hadn't finished 2 more. Our DFT code's whole resistance differed from SIESTA's by a median 1.9%, and by at most 17%.", "adhesion": "Works of adhesion missed our lab check, on 12 similar pairs, nearly all with Cu. Clean cells at 0 K differed from the measurements, most of which were made hot, by 99% of their size on average (10 too high).", "our_tests_of_these_stacks": "In 12 stacks, longer leads with refined k-points moved the resistance by under 4%, but by 9% through graphene. In eight, denser k-points moved the work by under 1%. Relaxing 4 Å more of each lead moved the work by up to 3%, and the resistance by up to 4% in six joins and by 5, 9 and 21% through three crystalline films. In 12 joins drawn at random, a search of twice the effort from another seed found a form over 0.01 J/m² lower once, by 0.02 J/m². Another orientation can change both values far more. ", "limits": "A real join is often rough, mixed or contaminated. A small repeat has no widely spaced misfit dislocations, and fixes the crystals' orientation and strain."}, "layers_in_r²SCAN": {"lower Cu": {"crystal": "fcc", "surface_cells": 26, "principal_strains_in_the_plane_percent": [2.0, -1.5], "strain_along_the_normal_percent": -0.2}, "upper Al4Ca": {"crystal": "space group I4/mmm", "surface_cells": 3, "principal_strains_in_the_plane_percent": [1.5, -2.0], "strain_along_the_normal_percent": -0.1, "least_angle_between_its_closest_rows_and_those_of_the_crystal_below_deg": 8}, "atoms_added_to_the_lower_and_the_upper_lead's_perfect_face": [0, 0]}, "resistance": {"by_method": {"r²SCAN": {"specific_resistance_fOhm_m2": 2.42, "conductance_per_fOhm_m2": 0.2434, "perfect_crystal's_ballistic_conductance_per_fOhm_m2": {"lower Cu": 1.12, "upper Al4Ca": 0.404}, "percent_of_channels_reflected": {"lower Cu": 78.2, "upper Al4Ca": 39.7}, "percent_that_must_reflect_for_want_of_a_channel_at_the_same_wavevector_of_this_cell": {"lower Cu": 64.0, "upper Al4Ca": 0.0}, "change_in_the_resistance_on_every_other_k_point_percent": 2.6}, "PBEsol": {"specific_resistance_fOhm_m2": 2.18, "conductance_per_fOhm_m2": 0.2642, "perfect_crystal's_ballistic_conductance_per_fOhm_m2": {"lower Cu": 1.11, "upper Al4Ca": 0.431}, "percent_of_channels_reflected": {"lower Cu": 76.3, "upper Al4Ca": 38.7}, "percent_that_must_reflect_for_want_of_a_channel_at_the_same_wavevector_of_this_cell": {"lower Cu": 61.0, "upper Al4Ca": 0.0}, "change_in_the_resistance_on_every_other_k_point_percent": -3.3}, "LAK": {"specific_resistance_fOhm_m2": 2.58, "conductance_per_fOhm_m2": 0.2313, "perfect_crystal's_ballistic_conductance_per_fOhm_m2": {"lower Cu": 1.12, "upper Al4Ca": 0.387}, "percent_of_channels_reflected": {"lower Cu": 79.3, "upper Al4Ca": 40.2}, "percent_that_must_reflect_for_want_of_a_channel_at_the_same_wavevector_of_this_cell": {"lower Cu": 66.0, "upper Al4Ca": 1.0}, "change_in_the_resistance_on_every_other_k_point_percent": 2.3}}, "range_across_methods_as_percent_of_their_mean": 17.0, "what_it_adds_to_a_via_of_10_by_10_nm_in_r²SCAN_ohm": 24.2, "specific_resistance_if_the_join_scattered_every_electron_at_random_from_r²SCAN's_leads_fOhm_m2": 1.69}, "adhesion": {"lower Cu | upper Al4Ca": {"work_of_adhesion_J_m2": {"r²SCAN": 2.21, "PBEsol": 2.37, "RPBE": 1.7}, "work_functions_of_the_parted_faces_in_r²SCAN_eV": {"lower half": 4.84, "upper half": 3.94}}}, "other_low_forms": [{"r²SCAN_energy_over_the_given_form_J_m2": 0.019, "r²SCAN_specific_resistance_fOhm_m2": 2.63}], "bonds_and_charges_in_r²SCAN": {"lower Cu | upper Al4Ca": {"spacing_of_the_two_first_layers_A": 2.13, "their_ranges_of_heights_A": [0.36, 0.51], "pairs_of_the_two_materials": {"Cu-Al": {"shortest_A": 2.39, "within_3.04_A": {"per_nm2": 24.9, "mean_A": 2.53}}, "Cu-Ca": {"shortest_A": 2.79, "within_3.32_A": {"per_nm2": 6.9, "mean_A": 2.99}}}, "atoms_at_the_interface": {"lower Cu": {"Cu": {"atoms": 26}}, "upper Al4Ca": {"Ca": {"atoms": 3}, "Al": {"atoms": 12}}}}, "the leads' deeper relaxed planes": {"lower Cu": {"Cu": {"atoms": 52}}, "upper Al4Ca": {"Ca": {"atoms": 6}, "Al": {"atoms": 24}}}}, "structure": {"about": "The relaxed slab. Its first 52 atoms and its next 30 are perfect crystal, which the lower and the upper lead continue.", "cell_A": [[11.7939, 0.0, 0.0], [4.8295, 12.2728, 0.0], [0.0, 0.0, 33.0]], "atoms_A": [["Cu", 5.578, 1.706, 8.56], ["Cu", 8.114, 1.234, 8.56], ["Cu", 10.65, 0.762, 8.56], ["Cu", 1.392, 0.29, 8.56], ["Cu", 8.758, 12.091, 8.56], ["Cu", 11.293, 11.618, 8.56], ["Cu", 13.829, 11.146, 8.56], ["Cu", 4.571, 10.674, 8.56], ["Cu", 7.107, 10.202, 8.56], ["Cu", 9.643, 9.73, 8.56], ["Cu", 12.179, 9.258, 8.56], ["Cu", 14.715, 8.786, 8.56], ["Cu", 5.457, 8.314, 8.56], ["Cu", 7.993, 7.842, 8.56], ["Cu", 10.529, 7.37, 8.56], ["Cu", 13.065, 6.898, 8.56], ["Cu", 3.807, 6.426, 8.56], ["Cu", 6.343, 5.954, 8.56], ["Cu", 8.879, 5.482, 8.56], ["Cu", 11.415, 5.01, 8.56], ["Cu", 2.157, 4.538, 8.56], ["Cu", 4.693, 4.066, 8.56], ["Cu", 7.228, 3.594, 8.56], ["Cu", 9.764, 3.122, 8.56], ["Cu", 12.3, 2.65, 8.56], ["Cu", 3.042, 2.178, 8.56], ["Cu", 6.973, 2.132, 6.5], ["Cu", 9.509, 1.66, 6.5], ["Cu", 12.045, 1.188, 6.5], ["Cu", 2.787, 0.716, 6.5], ["Cu", 5.323, 0.244, 6.5], ["Cu", 12.688, 12.045, 6.5], ["Cu", 15.224, 11.573, 6.5], ["Cu", 5.966, 11.101, 6.5], ["Cu", 8.502, 10.629, 6.5], ["Cu", 11.038, 10.157, 6.5], ["Cu", 13.574, 9.685, 6.5], ["Cu", 4.316, 9.213, 6.5], ["Cu", 6.852, 8.741, 6.5], ["Cu", 9.388, 8.269, 6.5], ["Cu", 11.923, 7.797, 6.5], ["Cu", 14.459, 7.325, 6.5], ["Cu", 5.201, 6.853, 6.5], ["Cu", 7.737, 6.381, 6.5], ["Cu", 10.273, 5.909, 6.5], ["Cu", 12.809, 5.436, 6.5], ["Cu", 3.551, 4.964, 6.5], ["Cu", 6.087, 4.492, 6.5], ["Cu", 8.623, 4.02, 6.5], ["Cu", 11.159, 3.548, 6.5], ["Cu", 1.901, 3.076, 6.5], ["Cu", 4.437, 2.604, 6.5], ["Ca", 6.274, 10.494, 23.41], ["Ca", 3.055, 2.312, 23.41], ["Ca", 4.664, 6.403, 23.41], ["Al", 11.5, 1.341, 23.41], ["Al", 13.11, 5.432, 23.41], ["Al", 14.72, 9.523, 23.41], ["Al", 14.16, 12.113, 23.41], ["Al", 10.94, 3.931, 23.41], ["Al", 12.55, 8.022, 23.41], ["Al", 6.963, 0.694, 23.41], ["Al", 8.573, 4.784, 23.41], ["Al", 10.183, 8.875, 23.41], ["Al", 6.403, 3.284, 23.41], ["Al", 8.012, 7.375, 23.41], ["Al", 9.622, 11.466, 23.41], ["Ca", 10.561, 6.403, 25.575], ["Ca", 12.171, 10.494, 25.575], ["Ca", 8.951, 2.312, 25.575], ["Al", 8.823, 9.523, 25.575], ["Al", 5.603, 1.341, 25.575], ["Al", 7.213, 5.432, 25.575], ["Al", 6.653, 8.022, 25.575], ["Al", 8.263, 12.113, 25.575], ["Al", 5.043, 3.931, 25.575], ["Al", 4.286, 8.875, 25.575], ["Al", 1.066, 0.694, 25.575], ["Al", 2.676, 4.784, 25.575], ["Al", 15.519, 11.466, 25.575], ["Al", 12.3, 3.284, 25.575], ["Al", 13.909, 7.375, 25.575], ["Cu", 1.527, 0.322, 14.69], ["Cu", 8.895, 12.232, 14.678], ["Cu", 11.346, 11.795, 14.701], ["Cu", 13.824, 11.309, 14.767], ["Cu", 4.613, 10.774, 14.845], ["Cu", 7.226, 10.262, 14.948], ["Cu", 9.766, 9.86, 14.748], ["Cu", 12.188, 9.38, 14.584], ["Cu", 14.619, 8.956, 14.825], ["Cu", 5.475, 8.449, 14.685], ["Cu", 8.12, 7.943, 14.828], ["Cu", 10.544, 7.512, 14.587], ["Cu", 12.959, 7.034, 14.738], ["Cu", 3.721, 6.636, 14.949], ["Cu", 6.339, 6.114, 14.853], ["Cu", 8.917, 5.576, 14.785], ["Cu", 11.387, 5.099, 14.71], ["Cu", 2.05, 4.683, 14.673], ["Cu", 4.59, 4.313, 14.676], ["Cu", 7.263, 3.752, 14.86], ["Cu", 9.798, 3.238, 14.658], ["Cu", 12.299, 2.675, 14.692], ["Cu", 3.063, 2.319, 14.922], ["Cu", 5.622, 1.953, 14.681], ["Cu", 8.131, 1.374, 14.646], ["Cu", 10.666, 0.861, 14.862], ["Cu", 2.822, 0.868, 12.674], ["Cu", 5.352, 0.415, 12.627], ["Cu", 12.717, 12.174, 12.635], ["Cu", 15.261, 11.689, 12.71], ["Cu", 5.987, 11.172, 12.733], ["Cu", 8.503, 10.767, 12.7], ["Cu", 11.027, 10.318, 12.632], ["Cu", 13.604, 9.835, 12.65], ["Cu", 4.305, 9.337, 12.706], ["Cu", 6.882, 8.863, 12.716], ["Cu", 9.37, 8.424, 12.64], ["Cu", 11.935, 7.929, 12.588], ["Cu", 14.451, 7.469, 12.721], ["Cu", 5.181, 6.952, 12.746], ["Cu", 7.736, 6.51, 12.724], ["Cu", 10.258, 6.025, 12.656], ["Cu", 12.787, 5.583, 12.626], ["Cu", 3.51, 5.14, 12.659], ["Cu", 6.1, 4.631, 12.721], ["Cu", 8.622, 4.149, 12.681], ["Cu", 11.196, 3.661, 12.632], ["Cu", 1.914, 3.193, 12.686], ["Cu", 4.416, 2.765, 12.684], ["Cu", 6.993, 2.292, 12.644], ["Cu", 9.562, 1.767, 12.673], ["Cu", 12.07, 1.27, 12.677], ["Cu", 4.185, 1.288, 10.601], ["Cu", 6.735, 0.805, 10.597], ["Cu", 9.283, 0.318, 10.616], ["Cu", 4.85, 12.11, 10.624], ["Cu", 7.361, 11.659, 10.635], ["Cu", 9.888, 11.196, 10.604], ["Cu", 12.44, 10.712, 10.599], ["Cu", 14.992, 10.239, 10.614], ["Cu", 5.721, 9.756, 10.634], ["Cu", 8.237, 9.306, 10.609], ["Cu", 10.777, 8.832, 10.596], ["Cu", 13.339, 8.357, 10.602], ["Cu", 4.074, 7.871, 10.642], ["Cu", 6.595, 7.4, 10.645], ["Cu", 9.122, 6.936, 10.614], ["Cu", 11.658, 6.464, 10.586], ["Cu", 2.414, 6.011, 10.605], ["Cu", 4.955, 5.518, 10.629], ["Cu", 7.485, 5.046, 10.629], ["Cu", 10.024, 4.57, 10.615], ["Cu", 12.574, 4.103, 10.597], ["Cu", 3.301, 3.641, 10.617], ["Cu", 5.835, 3.165, 10.617], ["Cu", 8.393, 2.681, 10.613], ["Cu", 10.927, 2.203, 10.605], ["Cu", 1.657, 1.746, 10.618], ["Ca", 12.167, 10.4, 17.185], ["Ca", 8.946, 2.313, 17.228], ["Ca", 10.567, 6.502, 17.191], ["Al", 5.468, 0.697, 16.716], ["Al", 7.497, 5.28, 16.896], ["Al", 8.744, 9.449, 16.925], ["Al", 7.729, 12.048, 16.774], ["Al", 5.472, 3.432, 16.743], ["Al", 6.601, 7.828, 16.777], ["Al", 0.637, 1.195, 16.756], ["Al", 3.215, 4.854, 16.771], ["Al", 4.339, 9.069, 16.775], ["Al", 12.443, 3.931, 16.723], ["Al", 13.989, 7.452, 16.916], ["Al", 15.236, 11.615, 16.888], ["Ca", 4.75, 6.428, 19.097], ["Ca", 6.188, 10.476, 19.096], ["Ca", 3.052, 2.314, 19.025], ["Al", 14.758, 9.475, 19.019], ["Al", 11.391, 1.232, 19.173], ["Al", 13.346, 5.428, 18.888], ["Al", 12.565, 7.968, 19.111], ["Al", 13.994, 12.034, 19.162], ["Al", 11.107, 3.905, 19.043], ["Al", 10.173, 8.935, 19.113], ["Al", 6.798, 0.724, 19.04], ["Al", 8.739, 4.867, 19.166], ["Al", 9.391, 11.475, 18.891], ["Al", 6.509, 3.399, 19.168], ["Al", 7.979, 7.428, 19.025], ["Ca", 8.949, 2.312, 21.264], ["Ca", 10.607, 6.408, 21.298], ["Ca", 12.127, 10.493, 21.297], ["Al", 7.208, 5.401, 21.234], ["Al", 8.782, 9.484, 21.247], ["Al", 5.56, 1.341, 21.257], ["Al", 5.025, 3.921, 21.257], ["Al", 6.64, 7.983, 21.237], ["Al", 8.257, 12.068, 21.206], ["Al", 2.681, 4.83, 21.205], ["Al", 4.298, 8.918, 21.235], ["Al", 1.084, 0.703, 21.258], ["Al", 13.951, 7.414, 21.248], ["Al", 15.524, 11.5, 21.232], ["Al", 12.342, 3.283, 21.259]]}, "run_times": ["r²SCAN relaxation of a bulk crystal, in our DFT code (1 atoms): 5 s on 8 vCPUs (AMD EPYC).", "r²SCAN relaxation of a bulk crystal, in our DFT code (5 atoms): 29 s on 16 vCPUs (AMD EPYC).", "r²SCAN relaxation of the bulk crystals on their common plane lattice, in our DFT code (5 atoms): 321 s on 16 vCPUs (AMD EPYC).", "search for the stack's forms with the learned potentials PET-MAD-XS and PET-MAD, 2 runs (205 atoms): 704 to 855 s each on 16 vCPUs (AMD EPYC).", "r²SCAN relaxation of the stack, in our DFT code, 8 runs (203 to 210 atoms): 221 to 1,137 s each on 32 vCPUs (AMD EPYC, Intel Xeon).", "r²SCAN single point of a strained bulk crystal, in our DFT code, 2 runs (1 to 5 atoms): 45 to 219 s each on 16 vCPUs (AMD EPYC).", "r²SCAN single point, in our DFT code, 3 runs (130 to 205 atoms): 63 to 80 s each on one H100.", "r²SCAN relaxation of one of the parted halves, in our DFT code (130 atoms): 14 s on one H100.", "PBEsol relaxation of a bulk crystal, in our DFT code (1 atoms): 5 s on 8 vCPUs (AMD EPYC).", "PBEsol relaxation of a bulk crystal, in our DFT code (5 atoms): 29 s on 16 vCPUs (AMD EPYC).", "PBEsol single point, in our DFT code, 2 runs (130 to 205 atoms): 38 to 49 s each on one H100.", "RPBE relaxation of a bulk crystal, in our DFT code (1 atoms): 5 s on 8 vCPUs (AMD EPYC).", "RPBE relaxation of a bulk crystal, in our DFT code (5 atoms): 164 s on 16 vCPUs (Intel Xeon).", "RPBE single point, in our DFT code, 2 runs (130 to 205 atoms): 35 to 51 s each on one H100.", "r²SCAN relaxation of one of the parted halves, in our DFT code (75 atoms): 28 s on 16 vCPUs (AMD EPYC).", "r²SCAN single point, in our DFT code (75 atoms): 561 s on 16 vCPUs (Intel Xeon).", "PBEsol single point, in our DFT code (75 atoms): 132 s on 16 vCPUs (AMD EPYC).", "RPBE single point, in our DFT code (75 atoms): 229 s on 16 vCPUs (Intel Xeon).", "r²SCAN transmission in our DFT code, 2 runs (410 atoms): 283 to 285 s each on one H100.", "PBEsol transmission in our DFT code (410 atoms): 228 s on one H100.", "LAK transmission in our DFT code (410 atoms): 739 s on one H100."]}